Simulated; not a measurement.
{"formula": "BaAg2NiF6", "space_group": "P2_1/c", "property": "Bader charges", "method": {"name": "r²SCAN+U (U = 2.4 eV on Ni), with Bader's analysis of the density", "program": "our DFT code", "known_error": "In our tests on over 100 crystals, our DFT code's and VASP's mean charges of an element differed by 0.01 e in the median, and by about 0.3 e at most, in perchlorates, where our DFT code's match a calculation with all the electrons."}, "notes": ["A Bader charge is not an oxidation state: in a salt it's usually smaller, and in an alloy it also counts how the atoms share the space.", "Our own script averages the atoms' charges, and gives any maximum of the density on a bond between two like atoms of a non-metal or metalloid to those atoms.", "The remaining notes are on the crystal's structure and ground state.", "In our tests on five chlorides and bromides, the gap in r²SCAN with a U was up to 1.5 eV too narrow. We have tested no fluoride, whose gap may be several eV too narrow.", "r²SCAN+U can choose the wrong magnetic order, or give one to a crystal that really has none."], "caution": "The crystal's structure or ground state is in some doubt; see the notes after the results.", "structure": {"cell": {"a": 5.847, "b": 6.128, "c": 10.158, "beta": 123.03}, "sites": [["Ag", "4e", 0.2766, 0.0671, 0.7528], ["Ba", "2a", 0, 0, 0], ["Ni", "2d", 0.5, 0, 0.5], ["F", "4e", 0.1511, 0.0819, 0.2907], ["F", "4e", 0.2903, 0.6601, 0.0697], ["F", "4e", 0.4413, 0.2234, 0.0861]], "relaxed_in": "r²SCAN+U (U = 2.4 eV on Ni)", "starting_structure": "a calculated one from the Alexandria database"}, "values": {"mean_charges_e": {"Ag": 0.76, "Ba": 1.7, "Ni": 1.49, "F": -0.79}, "mean_basin_volumes_Å3": {"Ag": 19.3, "Ba": 23.7, "Ni": 8.8, "F": 13.6}}, "ground_state": {"method": "r²SCAN+U", "program": "our DFT code", "energy_above_hull_meV_per_atom": 77, "magnetic_order": "ferromagnetic", "kind_of_order_is_decided_in_this_method": false}, "notes_on_the_results": {"notes": ["The remaining notes are on the crystal's structure and ground state.", "The magnetic order is undecided, since the lowest states are too close to rank with confidence."]}, "run_times": {"this_property": ["Our DFT code, r²SCAN+U single point with Bader charges (20 atoms, 126 k-points, spin-polarised): 48 s on 16 vCPUs (AMD EPYC)."]}}